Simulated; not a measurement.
{"formula": "Li2AgF4", "space_group": "C2/c", "property": "relaxed structure and formation energy", "method": {"name": "r²SCAN", "program": "dft", "known_error": "On oxides and halides in our tests, it missed measured formation enthalpies by 0.07 eV per atom and volumes by 1% on average. Its competing phases and elements may have used any of our builds. Put on one zero, their energies agreed within 0.13 meV per atom in nine of ten, but about one magnetic run in fifty ended in another state."}, "notes": ["A learned potential took the relaxation's first steps, and DFT finished it. No distortion of lower symmetry was looked for, except any that an order of spins or orbitals brings, so the crystal may be unstable against one.", "The hull is built from a list of measured and predicted phases of these elements, in the same method. Most of those were relaxed by a learned potential and then loosely by DFT, which in a few left the potential's cell as it was.", "In our tests the cohesive energies of 22 transition metals missed by 0.4 eV per atom on average, and a compound carries its elements' errors in proportion.", "A label such as Li1 counts that element's sites, in the structure's order.", "The formation energy is relative to bcc Li, fcc Ag and F₂ molecules.", "The relaxed crystal is itself among the listed phases, one from the Materials Project.", "Its gap is called direct or indirect in the zone of the magnetic cell, which is twice as large as the crystal's primitive cell and folds its bands.", "r²SCAN can choose the wrong magnetic order, or give one to a crystal that really has none."], "caution": "Some of these results are doubtful; see the notes after them.", "structure": {"cell": {"a": 11.107, "b": 5.766, "c": 4.976, "beta": 106.55}, "sites": [["Li", "4e", 0, 0.1275, 0.25], ["Li", "4e", 0, 0.6173, 0.25], ["Ag", "4c", 0.25, 0.25, 0], ["F", "8f", 0.1025, 0.3748, 0.1439], ["F", "8f", 0.1059, 0.123, 0.6622]], "relaxed_in": "r²SCAN", "before_relaxation": {"source": "a calculated one from the Materials Project", "space_group": "C2/c", "cell": {"a": 11.306, "b": 5.996, "c": 5.137, "beta": 106.43}, "sites": [["Li", "4e", 0, 0.1274, 0.25], ["Li", "4e", 0, 0.6177, 0.25], ["Ag", "4c", 0.25, 0.25, 0], ["F", "8f", 0.1024, 0.3721, 0.1395], ["F", "8f", 0.1075, 0.1248, 0.6684]]}}, "values": {"formation_energy_eV_per_atom": -2.348, "energy_above_hull_meV_per_atom": 33, "cohesive_energy_eV_per_atom": 3.71, "band_gap_eV": 1.36, "gap_is_direct": false, "least_direct_gap_eV": 1.39, "density_g_per_cm3": 4.3, "volume_Å3_per_atom": 10.91, "magnetic_order": "antiferromagnetic", "kind_of_order_is_decided_in_this_method": true, "net_moment_μB_per_formula_unit": 0.0, "dimensions_of_bonding": 3, "is_polar": false, "nearest_neighbours_Å": {"Li–F": 1.97, "Ag–F": 2.09}, "neighbours": {"Li1": "6 F (4 at 1.99 and 2 at 2.05 Å) [LiF₆ octahedron, angles 87 to 94°]", "Li2": "6 F (4 at 1.97 and 2 at 2.03 Å) [LiF₆ octahedron, angles 85 to 94°]", "Ag": "4 F (2 at 2.09 and 2 at 2.10 Å) [AgF₄ square, angles 84 to 96°]", "F1": "3 Li (2 at 1.97 and 1 at 1.99 Å) and 1 Ag at 2.09 Å", "F2": "3 Li (1 at 1.99, 1 at 2.03 and 1 at 2.05 Å) and 1 Ag at 2.10 Å"}, "shortest_distances_of_other_pairs_Å": {"Li–Ag": 2.81, "Li–Li": 2.82, "Ag–Ag": 3.81}, "lowest_mixture_of_other_formulas": [{"formula": "LiF", "space_group": "Fm-3m", "share_of_atoms": 0.571, "formation_energy_eV_per_atom": -3.171, "structure_is_from": "the Materials Project"}, {"formula": "AgF2", "space_group": "Pbca", "share_of_atoms": 0.429, "formation_energy_eV_per_atom": -1.328, "structure_is_from": "the Materials Project"}], "energy_above_that_mixture_meV_per_atom": 33}, "notes_on_the_results": {"notes": ["Through its 6 F, Li1 shares edges with 6 Li, and corners with 6 Ag. Through its 6 F, Li2 shares edges with 6 Li and 2 Ag, and corners with 2 Ag. Through its 4 F, Ag shares edges with 2 Li, and corners with 8 Li.", "Another structure of this formula, one built by analogy with a form of Na₂AgF₄, in space group P2_1/c, lies 17 meV per atom above the crystal.", "Without a U, the gap in r²SCAN of a compound with moments on an open d shell can be several times too narrow."]}, "run_times": {"relaxation_and_ground_state": ["The learned potential PET-MAD, first guess at the structure, which DFT may not use (14 atoms): 14 s on 4 vCPUs (AMD EPYC).", "r²SCAN single point, 9 runs: from 12 s (14 atoms, 48 k-points, light settings) to 30 s (28 atoms, 24 k-points, spin-polarised, light settings) on 4 vCPUs (Intel Xeon), summing to 3.1 min.", "r²SCAN single point, 5 runs (spin-polarised): from 6 s (28 atoms, 24 k-points, light settings) to 23 s (28 atoms, 144 k-points) on 16 vCPUs (Intel Xeon), summing to 70 s.", "r²SCAN relaxation (14 atoms, 60 k-points, spin-polarised, 6 steps): 13 s on 16 vCPUs (Intel Xeon).", "r²SCAN single point with band energies, 3 runs (28 atoms, 144 k-points, spin-polarised): from 24 s (bands at 11 k-points) to 80 s (bands at 93 k-points) on 16 vCPUs (Intel Xeon), summing to 2.5 min.", "Together these used 75 vCPU-minutes."]}}